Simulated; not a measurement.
{"formula": "Gd4PdCd", "space_group": "F-43m", "property": "Mössbauer parameters", "of": {"nucleus": "155Gd"}, "method": {"name": "r²SCAN", "program": "dft", "known_error": "In our tests its isomer shifts missed 17 measured ones by 0.02 mm/s on average, of a range of 0.7."}, "notes": ["The parameters are for atoms at rest. Velocities are for the γ ray of 86.5 keV. The coupling is eQVzz, for the ground level's tabulated quadrupole moment Q of +1270 mb (Stone, IAEA, INDC(NDS)-0833, 2021). A site's number counts its element's sites in the structure's order.", "The isomer shift is against a source in SmPd₃, from the density at the nucleus by a straight line that is fitted to the measured shifts of 17 sites. Thirteen of those sites are in closely related silicides, and none is in an oxide. In our tests on three metals, Vzz was 0.4 to 1.6 times the measured one.", "Spin–orbit coupling is left out, which can move the gradients at and beside Gd. In our tests it moved some heavy elements' by next to nothing, and Bi's in Bi₂Se₃ by over half.", "The gradients are those of the magnetic state, whose order, uneven filling of the orbitals or slight distortion can give a site a gradient or an asymmetry that the structure's symmetry forbids.", "Where the asymmetry is near 1, the signs and Vzz's axis say little.", "A range runs over a site's atoms, which the magnetic state makes differ.", "The remaining notes are on the crystal's structure and ground state.", "r²SCAN can choose the wrong magnetic order in a metal."], "caution": "The crystal's structure or ground state is in some doubt; see the notes after the results.", "values": {"sites": {"Gd1": {"isomer_shift_mm_per_s": {"from": 0.09, "to": 0.1}, "quadrupole_coupling_mm_per_s": {"from": -1.7, "to": -1.22}, "Vzz_1e21_V_per_m2": {"from": -3.86, "to": -2.77}, "asymmetry": {"from": 0.08, "to": 0.77}}, "Gd2": {"isomer_shift_mm_per_s": 0.13, "quadrupole_coupling_mm_per_s": {"from": -1.66, "to": 1.76}, "Vzz_1e21_V_per_m2": {"from": -3.78, "to": 4.0}, "asymmetry": {"from": 0.08, "to": 0.81}}, "Gd3": {"isomer_shift_mm_per_s": 0.12, "quadrupole_coupling_mm_per_s": {"from": -4.52, "to": -3.59}, "Vzz_1e21_V_per_m2": {"from": -10.3, "to": -8.1}, "asymmetry": {"from": 0.07, "to": 0.63}, "Vzz_axis": "along ⟨110⟩"}}, "mean_isomer_shift_mm_per_s": 0.12}, "structure": {"cell": {"a": 13.836}, "sites": [["Gd", "16e", 0.1033, 0.1033, 0.1033], ["Gd", "24f", 0.3148, 0, 0], ["Gd", "24g", 0.5593, 0.25, 0.25], ["Pd", "16e", 0.8944, 0.8944, 0.8944], ["Cd", "16e", 0.3301, 0.3301, 0.3301]], "relaxed_in": "r²SCAN", "starting_structure": "a calculated one from the Open Quantum Materials Database"}, "ground_state": {"method": "r²SCAN", "program": "dft", "energy_above_hull_meV_per_atom": 7, "magnetic_order": "ferrimagnetic", "kind_of_order_is_decided_in_this_method": false}, "notes_on_the_results": {"notes": ["No hyperfine field is given, since in our tests at Eu and Gd its contact part was 3 to 8 times the whole measured field.", "The remaining notes are on the crystal's structure and ground state.", "The magnetic order is undecided, since the lowest states are too close to rank with confidence. Its opposed Gd moments are equal, as in an antiferromagnet, and it counts as ferrimagnetic only because the cell that was calculated lacks the symmetry that relates their sites in the structure that is given.", "In its magnetic order, a distortion strains the crystal by up to 0.6% and shifts atoms by up to 0.06 Å, which is averaged out in the structure that is given."]}, "run_times": {"this_property": ["r²SCAN single point with electric field gradients, 2 runs (24 atoms, spin-polarised): 24 min (5×5×5 k-mesh) and 1.8 h (300 k-points) on 16 vCPUs (Intel Xeon)."]}}